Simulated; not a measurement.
{"formula": "KNaAl2O(AsO4)2", "space_group": "Pnma", "property": "orbital make-up of the electronic states", "method": {"name": "r²SCAN, with Löwdin's projections of the states", "program": "our DFT code", "known_error": "In our tests on 61 crystals, our DFT code and VASP agreed within 0.05 eV on a centre and 1 point on a share nine times in ten, but another choice of orbitals often changes a share by 10 to 60% of itself, and typically moves a centre by 0.1 eV, or by 0.3 for an early metal's d and 0.7 for a metal's p."}, "notes": ["Our DFT code projects the states on free atoms' orbitals, made orthogonal by Löwdin's method, and our own script averages over energy, so counts and shares are approximate.", "A shell's centre is the mean energy of the middle 80% of its filled states, over all its element's atoms, and its marks are the means around their 10% and 90% points. Its count includes its share of the bonds, so a formally empty shell has one too.", "What a shell has below the lowest energy that is counted, as in the 2s bands of N, O and F, is left out, so its count can be short.", "Energies are from the valence-band top, and states are counted down to −12 eV, or −17 for K 3p and As 4s. A shell may have gaps between its marks, so its centre is a mean and needn't be a level. Weight in a distant band can pull a mark far out, and the centre too.", "The shares of the highest filled and the lowest empty state are means over any states that are degenerate with them. Those within 0.3 eV can differ, since a flatter band nearby can outweigh that state.", "The remaining notes are on the crystal's structure and ground state.", "The gap in r²SCAN is typically 20 to 30% too narrow, by our tests."], "caution": "Some of these results are doubtful; see the notes after them.", "structure": {"cell": {"a": 8.256, "b": 5.515, "c": 16.95}, "sites": [["K", "4c", 0.0497, 0.25, 0.231], ["Na", "4c", 0.0797, 0.25, 0.6337], ["Al", "4a", 0, 0, 0], ["Al", "4c", 0.2187, 0.25, 0.4399], ["As", "4c", 0.1908, 0.25, 0.8516], ["As", "4c", 0.3306, 0.25, 0.0591], ["O", "4c", 0.0146, 0.25, 0.4824], ["O", "4c", 0.0424, 0.25, 0.924], ["O", "4c", 0.0996, 0.25, 0.7656], ["O", "4c", 0.3345, 0.25, 0.1559], ["O", "4c", 0.4425, 0.25, 0.4359], ["O", "8d", 0.188, 0.5037, 0.3666], ["O", "8d", 0.2282, -0.0012, 0.0258]], "relaxed_in": "r²SCAN", "starting_structure": "a measured one from the Crystallography Open Database"}, "values": {"filled_shells": {"K 3p": {"electrons_per_atom": 6.0, "centre_eV": -10.7, "lower_mark_eV": -10.8, "upper_mark_eV": -10.6}, "Al 3p": {"electrons_per_atom": 0.7, "centre_eV": -4.12, "lower_mark_eV": -7.3, "upper_mark_eV": -1.7}, "As 4s": {"electrons_per_atom": 0.5, "centre_eV": -8.54, "lower_mark_eV": -9.0, "upper_mark_eV": -6.4}, "As 4p": {"electrons_per_atom": 1.2, "centre_eV": -4.65, "lower_mark_eV": -6.3, "upper_mark_eV": -2.1}, "O 2p": {"electrons_per_atom": 5.1, "centre_eV": -2.3, "lower_mark_eV": -6.0, "upper_mark_eV": -0.4}}, "shares_within_0.3_eV_of_the_valence_band_top_percent": {"O 2p": 98, "the rest": 2}, "shares_within_0.3_eV_of_the_conduction_band_bottom_percent": {"O 2p": 18, "As 4s": 18, "Al 3p": 1, "As 4p": 1, "the rest": 62}, "shares_of_the_highest_filled_state_percent": {"O 2p": 99, "the rest": 1}, "shares_of_the_lowest_empty_state_percent": {"As 4s": 17, "O 2p": 15, "the rest": 67}}, "ground_state": {"method": "r²SCAN", "program": "our DFT code", "energy_above_hull_meV_per_atom": 9, "magnetic_order": "none"}, "notes_on_the_results": {"notes": ["The highest energy at which K 3p holds most of the states is −10.59 eV, and the next band begins 1.30 eV above that.", "The rest of the states lies in shells that aren't named, such as most elements' outer s, or in no orbital, as between the atoms. At the conduction-band bottom it is so large that the named shells are a poor description. Most metals' empty p shells aren't projected on, so their neighbours' counts and shares take in part of that weight."]}, "run_times": {"this_property": ["Our DFT code, r²SCAN single point with density of states (60 atoms, 45 k-points, 280-point k-mesh for the density of states): 2.6 min on 16 vCPUs (AMD EPYC)."]}}